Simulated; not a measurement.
{"formula": "MnAlTeO6", "space_group": "C2/c", "property": "surface energy and band edges", "of": {"face": "(0 1 0)", "termination": "Al, with 2 O at 0.09 Å and TeO2 at 1.40 Å beneath it as cut"}, "method": {"name": "r²SCAN+U (U = 1.7 eV on Mn) on a slab", "program": "dft", "known_error": "Magnets with a gap are untested, and on ten faces of other crystals ionisation energies were on average 0.8 eV too low in r²SCAN and 0.4 eV off in HSE06, and up to 1.7 and 1.1 too low. No slab in those tests had a U."}, "notes": ["The slab was started in the crystal's magnetic order, and no other was tried at the face.", "The moments are sizes, for each element's outermost atoms, however deep those lie. Each is within a sphere whose radius is about 0.4 of its atom's shortest bond, so a change in that bond at the face changes the value by that alone.", "The cut isn't flat, but goes round some atoms.", "The cut breaks 9.3 Al–O (1.92 Å) and 9.3 Mn–O (2.25 Å) bonds per nm², for the two new faces together.", "In the slab's middle, the orbitals that have a U started from the crystal's own filling. Near its faces they went on from a thinner slab's, which had started from that too. The free atoms were slightly shaken. The outer ions' other fillings weren't searched, and one may lie lower.", "The slab is bare and stoichiometric. A learned potential (PET-OMat) chose its cut and starting positions, from which r²SCAN+U relaxed it, with its middle held. A reconstruction may have been missed.", "The values leave out spin–orbit coupling.", "The remaining notes are on the crystal's structure and ground state.", "In our tests on oxides, the gap in r²SCAN with a U missed measured ones by 0.5 eV on average, and was about as often too wide as too narrow.", "r²SCAN+U can choose the wrong magnetic order, or give one to a crystal that really has none.", "With a U, an order of the d orbitals can distort a crystal far more than it really does."], "values": {"surface_energy_J_per_m2": 1.04, "ionisation_energy_eV": 6.65, "electron_affinity_eV": 5.77, "gap_at_face_eV": 0.89, "tensile_surface_stress_averaged_over_directions_N_per_m": -0.5, "outer_atoms_move_out_from_slab_middle_A": {"Al": -0.33}, "moment_within_spheres_of_topmost_atoms_μB": {"Mn": 3.32}, "their_moment_within_spheres_in_the_crystal_μB": {"Mn": 3.46}}, "structure": {"cell": {"a": 4.894, "b": 8.628, "c": 8.784, "beta": 91}, "sites": [["Mn", "4a", 0, 0, 0], ["Al", "4e", 0, 0.3187, 0.25], ["Te", "4e", 0, 0.6523, 0.25], ["O", "8f", 0.1567, 0.4852, 0.3679], ["O", "8f", 0.1704, 0.1581, 0.3714], ["O", "8f", 0.1854, 0.1921, 0.8629]], "relaxed_in": "r²SCAN+U (U = 1.7 eV on Mn)", "starting_structure": "a calculated one from the Alexandria database", "slab": {"atoms": 108, "thickness_A": 25.9, "surface_cell": {"a": 4.89, "b": 8.78, "gamma": 89.0}}}, "ground_state": {"method": "r²SCAN+U", "program": "dft", "energy_above_hull_meV_per_atom": 81, "magnetic_order": "ferromagnetic"}, "notes_on_the_results": {"notes": ["A calculation of the band edges in HSE06 failed.", "The remaining notes are on the crystal's structure and ground state.", "The crystal's relaxation began in space group P-31c with 18 atoms in the primitive cell, and didn't keep that symmetry."]}, "run_times": {"this_property": ["The learned potential PET-OMat, first guess at the structure, which DFT may not use (36 atoms): 12 s on 4 vCPUs (AMD EPYC).", "The learned potential PET-OMat, screening and relaxations of candidate slabs, 6 runs: from 9 s (at most 96 atoms) to 11 min (at most 200 atoms, 11 faces) on 16 vCPUs, summing to 23 min.", "r²SCAN+U relaxation in a fixed cell, 7 runs (spin-polarised): from 2.5 min (72 atoms, 15 k-points, cell with vacuum, 9 steps) to 15 min (108 atoms, 10 k-points, cell with vacuum, 7 steps) on 16 vCPUs, summing to 39 min.", "r²SCAN+U single point, 8 runs (spin-polarised): from 17 s (36 atoms, 96 k-points) to 9.5 min (108 atoms, 24 k-points, cell with vacuum) on 16 vCPUs, summing to 18 min.", "r²SCAN+U single point with band energies, 2 runs (spin-polarised): 5 s (18 atoms, 108 k-points, bands at 1 k-point) and 4.3 min (108 atoms, 24 k-points, bands at 29 k-points, cell with vacuum) on 16 vCPUs (AMD EPYC).", "r²SCAN+U single point with band energies (18 atoms, 48 k-points, bands at 1 k-point, spin-polarised): 26 s on 4 vCPUs (Intel Xeon).", "HSE06 single point with band energies (18 atoms, 48 k-points, bands at 2 k-points, spin-polarised): 68 s on 16 vCPUs (Intel Xeon).", "HSE06 single point, unfinished (72 atoms, 8 k-points, spin-polarised, cell with vacuum): 20 h on 16 vCPUs (AMD EPYC).", "Together these used 343 vCPU-hours.", "These runs were for 3 cuts of its faces together."]}}